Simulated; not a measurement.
{"formula": "Mg2SiO4", "space_group": "Imma", "property": "point defect", "of": {"defect": "F on O's site", "site": ["O", "4e", 0, 0.25, 0.7826]}, "method": {"name": "r²SCAN supercell at one k-point, searched from several starting structures in PBEsol, corrected for its size, and set against HSE06's band edges", "program": "VASP 6.6.1, with our DFT code for the band edges and the permittivity, and pydefect 0.10.1 for the correction", "known_error": "Twenty donors' levels were 0.15 eV from measured ones on average, but the seven deeper than 0.1 eV were 0.4 off and the worst 1.4; formation energies were 0.5 eV off for Schottky and Frenkel pairs, nearly all in halides, and a like calculation of neutral oxygen vacancies was 0.8 eV off."}, "notes": ["The remaining notes are on the crystal's structure and ground state.", "The measured crystal that matches it was made under high pressure, and may be only metastable at normal pressure.", "A real form can lie above another if it is made at high pressure or temperature. DFT can also misrank two forms, as r²SCAN puts rutile above anatase, and hcp Co above bcc.", "The gap in r²SCAN is typically 20 to 30% too narrow, by our tests."], "caution": "Some of these results are doubtful; see the notes after them.", "structure": {"cell": {"a": 5.7, "b": 11.439, "c": 8.248}, "sites": [["Mg", "4a", 0, 0, 0], ["Mg", "4e", 0, 0.25, 0.0289], ["Mg", "8g", 0.25, 0.6275, 0.25], ["Si", "8h", 0, 0.1198, 0.3831], ["O", "4e", 0, 0.25, 0.2828], ["O", "4e", 0, 0.25, 0.7826], ["O", "8h", 0, 0.0098, 0.2553], ["O", "16j", 0.239, 0.1227, 0.4926]], "relaxed_in": "r²SCAN", "starting_structure": "a measured one from the Crystallography Open Database"}, "values": {"host_band_gap_eV": 6.63, "stable_charges": [1, 0], "transition_levels": [{"charges": "+1/0", "above_valence_band_eV": 6.54, "below_conduction_band_eV": 0.09, "kind": "shallow donor"}], "formation_energy_with_fermi_level_at_valence_band_top_eV": {"+1": -3.38, "0": 3.15, "-1": 9.95}, "formation_energy_with_fermi_level_in_mid_gap_eV": -0.07, "growth_for_these_energies": {"favours_the_defect": "most", "chemical_potentials_from_elements_at_0_K_eV": {"F": -5.37, "O": -4.66}, "in_equilibrium_with": ["the phases into which the crystal would decompose, in its place", "elemental Si", "solid Mg₅Si₂O₈F₂ from the Materials Project"]}}, "ground_state": {"method": "r²SCAN", "program": "our DFT code", "energy_above_hull_meV_per_atom": 38, "magnetic_order": "none"}, "notes_on_the_results": {"notes": ["Charges from +1 to −1 were calculated, in a supercell of 112 atoms whose images lie 10.0 Å apart. There, at one mean-value k-point, away from Γ, VASP relaxed eleven defect structures with PBEsol, and then, with r²SCAN, the best at each charge that the defect held. A relaxation stops, often at its first step in the second functional, once it is predicted to gain under 4 meV more in the first or 8 meV in the second, and that gain is counted. One that runs out of steps may have up to 50 meV left. The size correction (after Kumagai and Oba) uses a static permittivity of 7.4 to 7.9 by axis. Of three sites it is on the one that is lowest at a charge of +1, by 1.18 and 1.19 eV in PBEsol. Its other charges were started only there, and on another site its levels may differ. Of the four sites that O has, only three were calculated.", "Aligned by the mean electrostatic potential, HSE06's valence-band top lies 0.90 eV below r²SCAN's, and its conduction-band bottom 0.18 eV above r²SCAN's, whose gap is 5.56 eV with the supercell's settings. Unless it is said below, a deep level stays put while those edges move, so its depth changes by that edge's shift.", "The level (+1/0) is shallow: no deeper state of its electron was found by a search that began in PBEsol, and a hydrogen-like model with a calculated band mass of 0.41 free-electron masses binds it by roughly 0.095 eV. No negative state was found to be stable in the gap (though the crossing (+1/−1) lies only 0.03 eV inside the conduction band).", "At a charge of +1, it has 5 Mg at 2.12 to 2.18 Å, where O had 5 Mg at 2.02 Å.", "At a charge of −1 it or the atoms near it can rearrange, but the best such structure that was found misses being stable by 0.16 eV where it comes nearest: it has 5 Mg at 2.08 to 2.23 Å, where O had 5 Mg at 2.02 Å.", "Lower forms of this crystal don't count as competing phases. So where a listed phase is only such a form with defects in it, as judged by its atoms' distances to their neighbours, its energy is raised by this crystal's height above that form. These energies put the crystal 11 meV per atom above its competing phases of other formulas, which is within the functional's error, so it is taken as level with them, which narrows the chemical potentials' range or fixes them.", "At a charge of −1 the extra electrons spread widely from each of the search's usual starting structures that settled in PBEsol, whose conduction band lies too low. So four distorted starting structures were relaxed again at a k-point where that band lies 0.91 eV higher. The lowest structure that kept those electrons localised was relaxed in r²SCAN at the usual k-point, and kept them there too.", "F₂ and O₂ are taken as no richer than at 1000 K and 1 bar, and all else is at 0 K. With the Fermi level less than 3.38 eV above the valence-band top its energy is below zero, so it would form until it had pushed the Fermi level back.", "Only the nearest neighbours are listed, so longer bonds may be left out. HSE06 often makes so wide a gap too narrow, by a few tenths of an eV or, in the widest, by over 2 eV, so levels may lie further from one edge or both than is given, and one just inside the true gap may be missed. The edges' error also passes into the formation energies of charged states, and of those with a shallow or localised carrier.", "The remaining notes are on the crystal's structure and ground state.", "The crystal lies 38 meV per atom above another structure of this formula, a measured one (COD 9014297) in space group Pnma."]}, "run_times": {"this_property": ["Our DFT code, r²SCAN single point (28 atoms, 32 k-points): 9 s on 4 vCPUs (Intel Xeon 6975P-C).", "Our DFT code, HSE06 single point (28 atoms, 32 k-points): 71 s on 16 vCPUs (AMD EPYC).", "Our DFT code, r²SCAN single point with band energies (28 atoms, 75 k-points, bands at 4 k-points): 12 s on 4 vCPUs (Intel Xeon 6975P-C).", "Our DFT code, r²SCAN DFPT Γ-point phonons, permittivity and Born charges with their ground state (28 atoms, 32 k-points, further k-points of its own for the field's response): 82 s on 4 vCPUs (AMD EPYC 9R05).", "pydefect, finite-size charge corrections, 11 runs: 2 s each on 4 vCPUs (Intel Xeon), summing to 22 s.", "Its runs, timed or not, include those on the perfect crystal, and any on an element, but not those behind its hull of competing phases."]}}